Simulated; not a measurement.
{"material": "HfO2 with Al on 6.25% of the cation sites and compensating vacancies on 1.56% of the O sites, as a (111) film at -3% biaxial strain", "wanted": "its permittivity, stiffness and piezoelectric constants", "series": ["Fluorite oxides with 2 Al on cation sites and 1 anion vacancy, in a cell of 32 formula units, as a (111) film at -3% strain: the host changes", "HfO2 with 2 Al on cation sites and 1 anion vacancy, in a cell of 32 formula units, as a (111) film: the strain changes", "HfO2 with 2 X on cation sites and 1 anion vacancy, in a cell of 32 formula units, as a (111) film at -3% strain: the element X changes"], "method": "Plane-wave PAW DFT in our DFT code, at 0 K, in a neutral periodic cell of 32 formula units, Hf30Al2O63, with a smooth cutoff centred at 570 eV (510 in HSE06). Structures were searched with the learned potential PET-MAD, and relaxed on the forces of r²SCAN+rVV10. The cations are in one fixed quasi-random arrangement. Vacancies and guest anions are on the lowest sites that a search of each stress-free phase found. The search for the tetragonal phase leans against forms in which Hf and Zr lose their eighth bond, so such a form can lie lower. The film is a bulk cell with no surfaces, whose plane is held at this strain from the same composition's stress-free polar phase (positive is tensile). It can stretch and shear out of that plane. The other phases are clamped to that plane, each in the lowest of the orientations that fit it best. One that wasn't found may last in an orientation that fits less well. Values in r²SCAN, PBEsol and LDA are each relaxed again in that functional, on its own lattice. Gaps are between the last filled and the first empty level on four k-points that include Γ, after a search for lower electronic states, and HSE06's are on the r²SCAN+rVV10 structures. Optical permittivities and Born charges are by perturbation theory, on k-points that our DFT code refines. The ions' harmonic response, the stiffness and the Berry phases are by finite differences on the k-point (¼, ¼, ¼).", "definitions": "Permittivities are relative and at fixed strain, stiffnesses are at fixed field, and piezoelectric constants are the proper ones. All are those of one domain, with no part from moving walls, hopping defects or a change of phase. Axes 1, 2 and 3 are x, y and z, which lie along or near each cell's a, b and c. In the polar phase a is the long axis, and c points along the polarisation as counted from the fluorite structure. The tetragonal phase has a cell like the fluorite's, and its fourfold axis is that of its largest shift, which is usually a. d33f is along the normal of the film, with the plane across it clamped. A mean is a third of the trace. Stiffnesses are the slopes of the stress in the strained state, and C13 is that of σ3. The effective polar frequency is that at which one vibration with all the Born charges' strength would give the ions' part of the permittivity. The shifts are means along axis 3, for a field or a strain along it, and linearity is tested only there. Coordinations are Hoppe's effective ones.", "known_errors": ["Mean errors of r²SCAN+rVV10 against measurements at room temperature, with marks that were set beforehand: monoclinic and polar fluorites' static permittivity, 17% on 4 values (mark 25%); bulk yttria-stabilised zirconia's static permittivity, 21% on 4 values (mark 20%) and 44% on 1 change with doping, which misses; doped tetragonal and cubic films' static permittivity, 41% on 6 values (mark 25%), which misses; yttria-stabilised zirconia's optical permittivity, 9% on 1 value (mark 10%).", "For HfO2 and its alloys alone, the sizes were off by these amounts: static permittivity −31 to +145% (8 values).", "For ZrO2 and its alloys alone, the sizes were off by these amounts: static permittivity −11 to +27% (6 values); optical permittivity +9% (1 value).", "Laboratories differ by up to about half on these permittivities. Stiffnesses, piezoelectric constants, strained films and uncompensated vacancies weren't checked against measurements.", "Against denser k-meshes, in one or two doped cells, the semilocal permittivities, stiffnesses and e33 moved by 0.2% at most, and the shears' e by under 2%, but the one k-point splits tetragonal HfO2's two equal principal values by up to 6%.", "In 16 polar cells VASP, along our DFT code's patterns of shifts, differed on average by 2.9% in the ions' part of ε33, 3.7% in e33 and 0.6% in C33.", "In 3 doped hafnias, the standard deviation between two or three quasi-random arrangements was 0 to 2% in the monoclinic phase's mean static permittivity, 1 to 5% in the polar one's, 18 to 39% in the tetragonal one's and 7 to 43% in e33.", "In 5 doped zirconias, the standard deviation between two or three quasi-random arrangements was 0 to 1% in the monoclinic phase's mean static permittivity, 1 to 10% in the polar one's, 2 to 7% in the tetragonal one's and 3 to 32% in e33."], "doubts": ["Some of these results are doubtful; see the notes after them."], "phases": {"polar orthorhombic (Pca2₁)": {"not_found": "It relaxed to a structure nearer to the tetragonal phase. It ended 0.33 Å rms from the pure tetragonal phase, with 0 atoms over 0.7 Å from its sites, and 20% of the way to the polar phase."}, "tetragonal (P4₂/nmc)": {"orientation": "It has its fourfold axis at about 55° to the film's normal.", "mean_static_permittivity": {"r²SCAN+rVV10": 20.7, "r²SCAN": 20.4, "PBEsol": 21.6, "LDA": 21.9}, "static_permittivity_normal_to_the_film": {"r²SCAN+rVV10": 20.1, "r²SCAN": 19.1, "PBEsol": 20.7, "LDA": 22.3}, "static_permittivity's_principal_values": {"r²SCAN+rVV10": [16.7, 20.4, 25.1], "r²SCAN": [16.9, 19.3, 24.9], "PBEsol": [17.6, 20.8, 26.3], "LDA": [17.1, 22.4, 26.2]}, "mean_optical_permittivity": {"r²SCAN+rVV10": 4.55, "r²SCAN": 4.51, "PBEsol": 4.91, "LDA": 4.95}, "gap_eV": {"r²SCAN+rVV10": 4.68, "r²SCAN": 4.68, "PBEsol": 4.19, "LDA": 4.2, "HSE06": 5.88}, "lattice_constants_A": {"r²SCAN+rVV10": [5.081, 5.038, 5.197], "r²SCAN": [5.098, 5.057, 5.227], "PBEsol": [5.084, 5.043, 5.203], "LDA": [5.037, 4.995, 5.139]}, "share_of_Hf_and_Zr_with_eight_bonds_of_those_that_vacancies_allow": {"r²SCAN+rVV10": 0.23, "r²SCAN": 0.08, "PBEsol": 0.23, "LDA": 0.23}, "what_explains_them_in_r²SCAN+rVV10": {"angles_deg": [84.5, 86.4, 87.7], "volume_per_cation_site_A3": 33.02, "density_g_per_cm3": 10.084, "by_element": {"Al": {"coordination": 4.0, "bond_A": 1.785, "bader_charge_e": 2.58, "mean_born_charge_e": 3.14, "shift_against_O_pm_per_MV_per_cm": 0.42}, "Hf": {"coordination": 6.5, "bond_A": 2.115, "bader_charge_e": 2.72, "mean_born_charge_e": 5.09, "shift_against_O_pm_per_MV_per_cm": 0.49}, "O": {"coordination": 3.2, "bond_A": 2.092, "bader_charge_e": -1.38, "mean_born_charge_e": -2.52}}, "mean_stress_in_the_plane_GPa": -3.6, "anions'_mean_tetragonal_shift_along_a_b_c_A": [0.0, 0.03, 0.32], "vacancies'_and_guest_anions'_sites": [{"what": "anion vacancy", "bonded_sites": ["Al", "Hf", "Hf", "Hf"], "nearest_dopant_A": 2.2}], "effective_polar_frequency_per_cm": 304, "ions'_part_of_the_permittivity_33": {"linear": 12.4, "between fields of ±1 MV/cm": 12.5}}}, "monoclinic (P2₁/c)": {"not_found": "It relaxed to a structure nearer to the tetragonal phase. It ended 0.38 Å rms from the pure tetragonal phase, with 3 atoms over 0.7 Å from its sites, and 46% of the way to the monoclinic phase."}}, "changes": {"from": "HfO2 with Al on 6.25% of the cation sites and compensating vacancies on 1.56% of the O sites, as a (111) film at 0% biaxial strain", "the tetragonal phase's static permittivity normal to the film, with its fourfold axis at about 55° to the film's normal": {"r²SCAN+rVV10": -9.2, "r²SCAN": -10.9, "PBEsol": -10.7, "LDA": -7.7, "methods_agree_on_the_sign": "yes", "note": "In at least one method the other case's tetragonal cell is far from its pure phase."}}, "r²SCAN+rVV10_structure_of_the_tetragonal_phase": {"cell_A": [[10.137, 0.359, 0.625], [0.005, 10.056, 0.625], [0.005, 0.359, 10.388]], "fractional_positions": {"Al": "0.9845 0.9971 0.9951; 0.4790 0.2145 0.2035", "Hf": "0.0013 0.4889 0.9874; 0.2284 0.2347 0.9863; 0.2309 0.7627 0.0194; 0.4788 0.9915 0.9878; 0.5044 0.4947 0.9904; 0.7449 0.2384 0.9972; 0.7432 0.7714 0.0182; 0.0225 0.2557 0.2552; 0.9993 0.7611 0.2604; 0.2666 0.0149 0.2693; 0.2688 0.4921 0.2373; 0.4960 0.7580 0.2530; 0.7609 0.0094 0.2598; 0.7624 0.5022 0.2200; 0.9990 0.9848 0.4919; 0.9651 0.4856 0.4838; 0.2382 0.2566 0.5196; 0.2300 0.7369 0.4936; 0.5039 0.9898 0.4949; 0.4684 0.4963 0.4987; 0.7454 0.2352 0.5201; 0.7299 0.7242 0.4846; 0.9970 0.2556 0.7554; 0.0304 0.7645 0.7667; 0.2714 0.9914 0.7362; 0.2674 0.5162 0.7658; 0.5034 0.2589 0.7580; 0.5332 0.7590 0.7596; 0.7757 0.9937 0.7476; 0.7688 0.5187 0.7574", "O": "0.1401 0.1332 0.1579; 0.1558 0.3858 0.0995; 0.1334 0.6390 0.1705; 0.0810 0.8816 0.0964; 0.3795 0.1283 0.1017; 0.4230 0.3777 0.1616; 0.3738 0.6194 0.0889; 0.3483 0.8736 0.1469; 0.6420 0.1624 0.1753; 0.6663 0.4077 0.0814; 0.6252 0.6447 0.1483; 0.6020 0.8957 0.1102; 0.8649 0.0915 0.0882; 0.9023 0.3654 0.1393; 0.8746 0.6150 0.0864; 0.8345 0.8439 0.1714; 0.1473 0.1273 0.4113; 0.1095 0.3894 0.3502; 0.0892 0.6385 0.4214; 0.1239 0.8825 0.3494; 0.4114 0.1198 0.3406; 0.3563 0.3839 0.4029; 0.3534 0.6327 0.3449; 0.3727 0.8752 0.4017; 0.6616 0.1019 0.4227; 0.6106 0.5970 0.3875; 0.6186 0.8632 0.3561; 0.9065 0.1100 0.3396; 0.8358 0.3694 0.3832; 0.8605 0.6198 0.3402; 0.8725 0.8662 0.4087; 0.1408 0.1371 0.6736; 0.0943 0.3762 0.5978; 0.1344 0.6363 0.6645; 0.1520 0.8896 0.6004; 0.3830 0.1231 0.5910; 0.3523 0.3697 0.6589; 0.3649 0.6240 0.5965; 0.4068 0.8738 0.6483; 0.6341 0.1240 0.6766; 0.5908 0.3525 0.5715; 0.6211 0.6176 0.6429; 0.6541 0.8706 0.6063; 0.8943 0.1217 0.5981; 0.8471 0.3689 0.6424; 0.8667 0.6195 0.5926; 0.9069 0.8753 0.6551; 0.0803 0.1328 0.9195; 0.1268 0.3755 0.8497; 0.1481 0.6242 0.9144; 0.1442 0.8803 0.8578; 0.3548 0.1209 0.8509; 0.3764 0.3680 0.9097; 0.4120 0.6111 0.8363; 0.3850 0.8589 0.8949; 0.5900 0.1504 0.9273; 0.6225 0.3882 0.8337; 0.6521 0.6365 0.8968; 0.6342 0.8905 0.8640; 0.8419 0.1423 0.8393; 0.8775 0.3769 0.8926; 0.9074 0.6213 0.8409; 0.8881 0.8867 0.9076"}}, "notes_on_the_results": {"doubts": ["In every method the tetragonal cell has distorted with the cell's own period, and only 8 to 23% of the Hf and Zr that could have eight bonds keep them. That can halve its permittivity."]}, "run_times": ["one phase's search with PET-MAD, and its r²SCAN+rVV10 relaxations in our DFT code, 6 runs (95 atoms): 929 to 3,244 s each on 4 vCPUs (AMD EPYC).", "one phase's r²SCAN+rVV10 relaxations in our DFT code as a clamped film, with starts and steps from PET-MAD, 2 runs (95 atoms): 270 to 291 s each on 4 vCPUs (AMD EPYC).", "one phase's r²SCAN+rVV10 relaxations in our DFT code as a clamped film, with starts and steps from PET-MAD (95 atoms): 366 s on 8 vCPUs (AMD EPYC).", "r²SCAN+rVV10 relaxations and responses to fields and strains, for 1 phase, in our DFT code (95 atoms): 750 s on 16 vCPUs (AMD EPYC).", "the phases relaxed again in r²SCAN, in our DFT code, with steps from PET-MAD (95 atoms): 120 s on 8 vCPUs (AMD EPYC).", "r²SCAN relaxations and responses to fields and strains, for 1 phase, in our DFT code (95 atoms): 460 s on 16 vCPUs (AMD EPYC).", "the phases relaxed again in PBEsol, in our DFT code, with steps from PET-MAD (95 atoms): 65 s on 8 vCPUs (AMD EPYC).", "PBEsol relaxations and responses to fields and strains, for 1 phase, in our DFT code (95 atoms): 310 s on 16 vCPUs (AMD EPYC).", "the phases relaxed again in LDA, in our DFT code, with steps from PET-MAD (95 atoms): 80 s on 8 vCPUs (AMD EPYC).", "LDA relaxations and responses to fields and strains, for 1 phase, in our DFT code (95 atoms): 291 s on 16 vCPUs (AMD EPYC).", "HSE06 single points in our DFT code, with a search for lower electronic states (95 atoms): 334 s on 16 vCPUs (AMD EPYC)."]}